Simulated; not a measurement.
{"formula": "NaSr2PuTe4", "space_group": "P2/m", "property": "effective masses", "method": {"name": "r²SCAN+rVV10 without spin–orbit coupling or phonons, as the bare bands' conductivity masses, averaged over each edge's carriers at 300 K", "program": "The DFT code and BoltzTraP2 26.3.1", "known_error": "We have no test on magnets or on bands as narrow as its electrons', whose masses depend strongly on the functional, and whose real carriers often hop as small polarons."}, "notes": ["A carrier's mass is the harmonic mean over directions.", "The distance to the next band is the least at one k-point, among the states within 0.1 eV of the edge.", "The moments are held in their order, which a real crystal may have lost at 300 K. Another order, even of nearly the same energy, can halve or double a heavy mass.", "Values are capped at 50 mₑ. A heavier mass is only rough, and the interpolation's noise can make it far too light.", "In reality an actinide's 5f bands are much changed by spin–orbit coupling and by correlation, which are left out, so the figures for any edge that is made of them are only a rough guide.", "The remaining notes are on the crystal's structure and ground state.", "A partly filled 5f shell has several states in r²SCAN, and a calculation can end in one that is up to 0.1 eV per atom above the lowest, with another gap and another ranking of the magnetic orders.", "With moments on an open 5f shell, the gap in r²SCAN+rVV10 was typically one to two thirds of HSE06's in our tests, both without spin–orbit coupling, which may narrow them.", "r²SCAN+rVV10 can choose the wrong magnetic order, or give one to a crystal that really has none."], "caution": "Some of these results are doubtful; see the notes after them.", "values": {"electron_mass_mₑ": 13, "electron_masses_by_direction_mₑ": {"along [101]": 5.5, "along b": 20, "along [10−1]": "over 50"}, "electron_density_of_states_mass_mₑ": 12, "effective_density_of_conduction_states_at_300_K_per_cm3": 1.1e+21, "distance_to_the_next_conduction_band_of_its_spin_eV": 0.07, "hole_mass_mₑ": 0.62, "hole_masses_by_direction_mₑ": {"along b": 0.32, "at 10° from a": 0.95, "at 10° from the normal to the ab plane": 1.5}, "hole_density_of_states_mass_mₑ": 0.67, "effective_density_of_valence_states_at_300_K_per_cm3": 1.4e+19, "distance_to_the_next_valence_band_of_its_spin_eV": 0.1}, "structure": {"cell": {"a": 7.915, "b": 4.641, "c": 7.957, "beta": 109.08}, "sites": [["Na", "1a", 0, 0, 0], ["Sr", "1e", 0.5, 0.5, 0], ["Sr", "1g", 0.5, 0, 0.5], ["Pu", "1f", 0, 0.5, 0.5], ["Te", "2m", 0.2342, 0, 0.7413], ["Te", "2n", 0.2389, 0.5, 0.2536]], "relaxed_in": "r²SCAN+rVV10", "starting_structure": "a calculated one from the Alexandria database"}, "ground_state": {"method": "r²SCAN+rVV10", "program": "dft", "energy_above_hull_meV_per_atom": 34, "magnetic_order": "antiferromagnetic"}, "notes_on_the_results": {"notes": ["Electrons: 5.46 mₑ along [101], 19.6 along b and 250 along [10−1], with a harmonic mean of 12.6. Their density-of-states mass, with all bands and valleys, is 12.4 mₑ. At the edge's own wavevector, the next band of its spin lies 0.20 eV higher. Among the states within 0.1 eV of the edge, that vertical distance falls to about 0.07 eV.", "HSE06 puts a band edge in another valley, so the masses may differ from these.", "The gap of these bands, 0.61 eV, is well under HSE06's, 1.63, so their edges may be other states than the real ones, or have other shapes.", "The magnetic cell is twice as large as the crystal's primitive cell. That folds the bands, so the next band can be the same one, brought from another wavevector.", "The remaining notes are on the crystal's structure and ground state.", "The ground state's moments on plutonium are the spins alone, without the orbital moments that spin–orbit coupling brings. The real moments on plutonium, and their order, may be quite different, or they may vanish."]}, "run_times": {"this_property": ["r²SCAN+rVV10 single point with band energies, 7 runs (16 atoms, 64 k-points, spin-polarised): from 77 s (bands at 1 k-point) to 6.4 min (bands at 320 k-points) on 16 vCPUs (Intel Xeon), summing to 24 min.", "BoltzTraP2, band interpolation and Boltzmann transport (16 atoms, 12 bands, 515 irreducible k-points): 13 s on 4 vCPUs (AMD EPYC).", "Together these used 6.5 vCPU-hours."]}}